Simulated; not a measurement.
{"formula": "Cu3TaS4", "space_group": "Pmn2_1", "property": "orbital make-up of the electronic states", "method": {"name": "r²SCAN, with Löwdin's projections of the states", "program": "our DFT code", "known_error": "In our tests on 61 crystals, our DFT code and VASP agreed within 0.05 eV on a centre and 1 point on a share nine times in ten, but another choice of orbitals often changes a share by 10 to 60% of itself, and typically moves a centre by 0.1 eV, or by 0.3 for an early metal's d and 0.7 for a metal's p."}, "notes": ["Our DFT code projects the states on free atoms' orbitals, made orthogonal by Löwdin's method, and our own script averages over energy, so counts and shares are approximate.", "A shell's centre is the mean energy of the middle 80% of its filled states, over all its element's atoms, and its marks are the means around their 10% and 90% points. Its count includes its share of the bonds, so a formally empty shell has one too.", "Energies are from the valence-band top, and states are counted down to −12 eV, or −17 for Ta 5d and S 3p. A shell may have gaps between its marks, so its centre is a mean and needn't be a level. Weight in a distant band can pull a mark far out, and the centre too.", "The shares of the highest filled and the lowest empty state are means over any states that are degenerate with them. Those within 0.3 eV can differ, since a flatter band nearby can outweigh that state.", "The rest of the states lies in shells that aren't named, such as most elements' outer s, or in no orbital, as between the atoms. Most metals' empty p shells aren't projected on, so their neighbours' counts and shares take in part of that weight.", "These states are calculated without spin–orbit coupling, which would split Ta 5d.", "The remaining notes are on the crystal's structure and ground state.", "r²SCAN puts Cu's and Ag's filled d levels too high, so such a compound's gap is typically 0.6 to 1.1 eV too narrow, and can close."], "structure": {"cell": {"a": 7.445, "b": 6.459, "c": 6.243}, "sites": [["Cu", "2a", 0, 0.1619, 0], ["Cu", "4b", 0.249, 0.3304, 0.4981], ["Ta", "2a", 0, 0.8297, 0.5091], ["S", "2a", 0, 0.1644, 0.6342], ["S", "2a", 0, 0.8295, 0.1412], ["S", "4b", 0.2462, 0.3377, 0.132]], "relaxed_in": "r²SCAN", "starting_structure": "a calculated one from the Alexandria database"}, "values": {"filled_shells": {"Cu 3d": {"electrons_per_atom": 9.7, "centre_eV": -2.06, "lower_mark_eV": -4.2, "upper_mark_eV": -0.9}, "Ta 5d": {"electrons_per_atom": 3.6, "centre_eV": null, "lower_mark_eV": null, "upper_mark_eV": -0.9}, "S 3p": {"electrons_per_atom": 4.8, "centre_eV": -4.25, "lower_mark_eV": -5.8, "upper_mark_eV": -1.0}}, "shares_within_0.3_eV_of_the_valence_band_top_percent": {"Cu 3d": 50, "S 3p": 43, "Ta 5d": 4, "the rest": 4}, "shares_within_0.3_eV_of_the_conduction_band_bottom_percent": {"Ta 5d": 62, "S 3p": 17, "Cu 3d": 5, "the rest": 16}, "shares_of_the_highest_filled_state_percent": {"S 3p": 47, "Cu 3d": 47, "Ta 5d": 3, "the rest": 3}, "shares_of_the_lowest_empty_state_percent": {"Ta 5d": 66, "S 3p": 14, "Cu 3d": 3, "the rest": 17}}, "ground_state": {"method": "r²SCAN", "program": "our DFT code", "energy_above_hull_meV_per_atom": 64, "magnetic_order": "none"}, "notes_on_the_results": {"notes": ["Part of Ta 5d lies far down, among the s bands, which pull its lower mark down to −9.5 eV, and can pull its centre too, which comes out at −3.71 eV, so neither is given as a value.", "The remaining notes are on the crystal's structure and ground state.", "The crystal lies 64 meV per atom above another structure of this formula, one from the Materials Project in space group P-43m."]}, "run_times": {"this_property": ["Our DFT code, r²SCAN single point with density of states (16 atoms, 4×4×4 k-mesh, 648-point k-mesh for the density of states): 64 s on 16 vCPUs (Intel Xeon)."]}}